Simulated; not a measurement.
{"formula": "Sc3Pt", "space_group": "Pnma", "property": "optical response and colour of a metal", "method": {"name": "r²SCAN", "program": "dft", "known_error": "In our tests on 21 metals, its reflectance near 633 nm missed the measured one by 4 percentage points in the median, but by 19 to 28 in copper, TiN and AuAl₂, and in an earlier test by 38 in VN."}, "notes": ["The spectrum is that of independent particles, without local fields or spin–orbit coupling. The free electrons' damping isn't calculated, but taken as 0.1 eV. The transitions between bands are smeared by 0.1 eV, and their lifetimes, which would smooth peaks and dips, are left out.", "A reflectance is a flat surface's at normal incidence, and the colour is that of its mirror reflection in daylight. They and ε are means over polarisations. The film is free-standing and has that mean ε, and the sunlight is AM1.5G. The sphere is far smaller than the wavelength, and a value for a range is a mean over photon energy.", "The lowest plasmon is taken as the first energy at which ε₁ rises through zero with an ε₂ under 2, or under 5 if that zero is sharp. The strongest peak of energy loss can lie far higher. Over 8 eV ε₁ often grazes zero, so the plasmon can be many eV wide, and another zero could have counted. Its energy hasn't been tested against measurement."], "structure": {"cell": {"a": 6.515, "b": 8.765, "c": 6.102}, "sites": [["Sc", "4c", 0.024, 0.25, 0.1034], ["Sc", "8d", 0.1875, 0.0537, 0.6924], ["Pt", "4c", 0.4103, 0.25, 0.9724]], "relaxed_in": "r²SCAN", "starting_structure": "a calculated one from the Alexandria database"}, "values": {"unscreened_plasma_energy_of_free_electrons_eV": 1.89, "least_unscreened_plasma_energy_over_polarisations_eV": 1.67, "polarisation_of_plasmon_and_onset": "along a", "lowest_plasmon_eV": 12.71, "interband_onset_eV": null, "reflectance_percent": {"450 nm": 44, "550 nm": 53, "633 nm": 55, "650 nm": 55}, "permittivity_at_633_nm": {"ε1": -1.6, "ε2": 20}, "interband_ε2": {"0.5 eV": 43, "0.75 eV": 28, "1 eV": 25, "1.25 eV": 26, "1.5 eV": 25, "2 eV": 19, "3 eV": 9.3, "5 eV": 7.8}, "plasmonic_quality_−ε1/ε2_at_633_nm": 0.08, "colour_CIELAB": {"L*": 77, "a*": 0, "b*": 9, "C*": 9}, "sunlight_absorbed_by_an_opaque_piece_percent": 48, "daylight_through_a_10_nm_film_percent": 29, "width_of_hyperbolic_range_eV": 0.0, "absorption_of_a_small_sphere_in_water_um2_per_um3": {"400 to 700 nm": 20, "700 to 1350 nm": 5.2}, "mean_interband_ε2_from_800_to_2500_nm": 28}, "ground_state": {"method": "r²SCAN", "program": "dft", "energy_above_hull_meV_per_atom": 22, "magnetic_order": "none"}, "notes_on_the_results": {"notes": ["The free electrons' plasma energy is 1.89 eV (2.2 along a, 1.7 along b and 1.8 along c). The plasmon is given for light polarised along a, where the crystal conducts best. That polarisation's ε₁ first rises through zero at 0.75 eV, but with an ε₂ of 28 that is too damped to count as a plasmon. The lowest zero that is sharp, or has little loss, is the plasmon at 12.71 eV.", "Up to 8 eV, the mean ε₂ of the transitions between bands has a local peak of 9.8 at 4.0 eV. For light polarised along a, the ε₂ of the transitions between bands is already over 1 at 0.3 eV, the lowest energy that is looked at, so no onset is given. A clear window, in which it stays under 1 just above the plasmon, is looked for only where the plasmon lies under 5 eV.", "At 633 nm, by axis, ε is −5.0 + 23i along a, −0.86 + 17i along b and 0.90 + 18i along c. Depending on the polarisation, it reflects 60% along a, 52% along b and 51% along c, a contrast of 9 points.", "The absorption of a small sphere of it in water has no strong, clear peak between 0.5 and 5 eV, but rises to 55 μm² per μm³ by 5 eV. The sphere's plasmon needs ε₁ near −3.5 and a small ε₂.", "From 2.51 eV to 3.19 eV, ε₁ is negative for one polarisation and positive for another, and that is the widest of several such stretches. But to count as hyperbolic it has to be larger in size than ε₂ in both, and no such range is 0.05 eV wide. Within that stretch it comes nearest at 2.68 eV, where ε is −3.3 + 11i along a, 1.7 + 9.8i along b and 0.00 + 11i along c."]}, "run_times": {"this_property": ["r²SCAN single point with independent-particle optics (16 atoms, 200 k-points, 100-point k-mesh for the optics, 283 bands, k·p interpolation between the k-points): 72 s on 16 vCPUs (Intel Xeon)."]}}